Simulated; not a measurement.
{"title": "Later ligand exchange, on hydroxylated monoclinic ZrO₂(-111), with 4.5 bridging OH per nm²: first Hf(NMe₂)₄ binds at O–H and loses NMe₂ as HNMe₂; and in this step the grafted group loses NMe₂ as HNMe₂ to another O–H", "sort": "later ligand exchange", "process": "Steps of this sort occur in a precursor's half-cycle of atomic layer deposition. These molecules and this surface are one of many combinations that were calculated for comparison, and need not be a working process.", "equation": "O–H* + O–Hf(NMe₂)₃* → (O)₂Hf(NMe₂)₂* + HNMe₂", "notation": "A star marks what is bound to the surface. The atoms before a grafted atom count the surface's hydrogens that its ligands have taken, and it may be bonded to more. NMe₂ is dimethylamido.", "surface": "hydroxylated monoclinic ZrO₂(-111), with 4.5 bridging OH per nm², carrying the product of O–H* + Hf(NMe₂)₄ → O–Hf(NMe₂)₃* + HNMe₂. Its Hf atom is bonded to two O of the face's own", "molecules": ["Hf(NMe₂)₄, tetrakis(dimethylamido)hafnium (TDMAH)", "HNMe₂, dimethylamine"], "series": [{"series": "on several surfaces: first Hf(NMe₂)₄ binds at X–H and loses NMe₂ as HNMe₂; and in this step the grafted group loses NMe₂ as HNMe₂ to another X–H", "what_changes": "the surface", "here": "hydroxylated monoclinic ZrO₂(-111), with 4.5 bridging OH per nm²"}, {"series": "on hydroxylated monoclinic ZrO₂(-111), with 4.5 bridging OH per nm²: first M(NMe₂)₄ binds at O–H and loses NMe₂ as HNMe₂; and in this step the grafted group loses NMe₂ as HNMe₂ to another O–H", "what_changes": "the central atom M", "here": "Hf"}, {"series": "on hydroxylated monoclinic ZrO₂(-111), with 4.5 bridging OH per nm²: first HfL₄ binds at O–H and loses L as HL; and in this step the grafted group loses L as HL to another O–H", "what_changes": "the ligand L", "here": "NMe₂"}, {"series": "on hydroxylated monoclinic ZrO₂(-111), with 4.5 bridging OH per nm²: first a precursor of Hf binds at O–H and loses NMe₂ as HNMe₂; and in this step the grafted group loses NMe₂ as HNMe₂ to another O–H", "what_changes": "the rest of the precursor", "here": "Hf(NMe₂)₄"}, {"series": "on hydroxylated monoclinic ZrO₂(-111), with 4.5 bridging OH per nm²: Hf(NMe₂)₄ loses one NMe₂ after another, the first as it arrives from the gas", "what_changes": "the number of ligands already lost", "here": 1}], "method": {"slab": "The slab was cut from the bulk crystal, with 3 trilayers, of which the lowest is held. Water was split on it, at places that were sought with the learned potential PET-MAD and ranked in r²SCAN+rVV10. Its back has the same ending, which is held too. The cell has r²SCAN+rVV10's own lattice constants. Every OH bridges two Zr, whereas half of those on the like face of HfO₂ are terminal, so the two differ in their sites as well as their cation. For this record DFT relaxed all but the 45 held atoms of the slab's 153 (HfZr₃₆C₆H₂₉N₃O₇₈), in a periodic cell of 11.97 by 12.18 Å at 114° (1.33 nm²) that is 27.5 Å high.", "dft": "Plane-wave PAW DFT in our DFT code, with a cutoff of 540 eV (around which the plane waves fade out), the Γ point alone, Gaussian smearing of 0.01 eV and a dipole correction. Each gas is one molecule in a box, at the same cutoff. Structures were converged on r²SCAN+rVV10's own forces, to 0.03 eV/Å unless a doubt says otherwise, by our optimiser, in which a learned potential only chooses the next point. Each energy is then a single point with a search for lower electronic states, magnetic ones included. The values in HSE06-D3(BJ), rev-vdW-DF2, RPBE and ωB97M-V are such single points on r²SCAN+rVV10's structures, and not those methods' own minima or saddles. RPBE has no dispersion term, so can put a state that dispersion binds, as it does a large adsorbed molecule, far too high.", "search": "Paths were searched with the potential PET-MAD (PET-MAD-S 1.6, learned from r²SCAN without spin), with D3(BJ) added. From 24 choices of reacting atoms it relaxed 208 poses with the bonds half made, tried to climb from 32 of them to saddles, and drove the bonds from 20 other starts, and found 35 paths, repeats included. The choices were of these sorts: at an OH bonded to two Zr, with that group's own hydrogen; at an O atom bonded to three Zr, with the proton of a neighbour, an OH bonded to two Zr; with the proton of an OH bonded to two Zr, the Hf keeping the bonds that it has. A second learned potential made 182 further searches for saddles. The path that is given began as the second potential's proposal. 7 of the lowest paths were then tried in DFT. The record gives one that runs downhill from the gas if there is one, and otherwise the lowest, preferring those without side reactions. Each saddle has a negative curvature in DFT, and was followed down on both sides. A lower path, or another reaction altogether, may exist. For the product, DFT also began from a like step's form, with this step's elements put in and relaxed on a learned potential.", "zero_point_terms": "They are harmonic, from the vibrations of 13 atoms at and around the reacting bonds, with all the others held. Each is for r²SCAN+rVV10's own states, and needn't suit a method whose value is between others. None is given for a value whose free molecule isn't wholly among those atoms.", "warnings": "The optimiser's points go through the program's interface for dynamics, which can warn of a trajectory's energy whenever the search jumps to an unrelated structure. A real change of electronic state at a given structure shows against its single point, and is then listed as a doubt."}, "known_errors": ["This sort of step missed our check against measurements. Against 4 measured apparent activation energies, of silanes with silica's OH and of water with Al–CH₃, with zero-point terms added, r²SCAN+rVV10 was off by 0.27 eV on average (31% of their mean size), and too low in 2. On the same structures the error was 0.26 eV (30%) in HSE06-D3(BJ), 0.28 eV (33%) in rev-vdW-DF2, 0.48 eV (56%) in RPBE. Of 5 differences over 0.3 eV between those cases, r²SCAN+rVV10 had the right sign in 3, and was off by 0.45 eV (55%) on average. One reference was measured in supercritical CO₂, and one is our slope through two measured rates. No barrier of a metal precursor, or on a nitride, was checked. As a rough test of energies, one molecule's ligand exchanges in r²SCAN+rVV10 released this share of a whole cycle's measured heat, which includes the film's condensation: 72% for Al₂O₃.", "In 97 random steps of this kind, searched with one potential, a second search with twice the tries found a path more than 0.1 eV lower, or one with no barrier, in 16, where barriers averaged 0.9 eV. Three slower ones hadn't ended, and neither search can find a mechanism that wasn't among its routes.", "On our structures, mostly of non-metals, VASP's single points repeated 133 of r²SCAN+rVV10's barriers to 0.008 eV on average (1% of their mean size), and 159 reaction energies to 0.012 eV (1%). A finer k-mesh moved such values by under 0.01 eV on average (under 1%), and by 0.17 eV at most.", "Energies are electronic ones, extrapolated to no smearing, with no zero-point, thermal or entropy terms and no spin–orbit coupling. They hold for this slab and coverage, and the slab's size wasn't varied for this case."], "doubts": ["Some of these results are doubtful; see the notes after them."], "reacting_bonds": {"site_and_mechanism": "at an OH bonded to two Zr, with that group's own hydrogen", "bonds_to_form": ["H123–N137", "Hf126–O117"], "bonds_to_break": ["O117–H123"], "bonds_free_to_break_or_stay": ["Zr103–N137", "Hf126–N137"]}, "outcome": "Two saddles were found on the path.", "values": [{"quantity": "barrier", "definition": "The energy of saddle 1 less that of the surface before the step. It's the path's largest rise from a minimum to a later saddle. In RPBE, another of the path's saddles or minima gives a larger value, which is the one given.", "eV": {"r²SCAN+rVV10": 1.2, "HSE06-D3(BJ)": 1.27, "rev-vdW-DF2": 1.09, "RPBE": 0.89, "ωB97M-V": 1.39}, "agreement": "The slab's 4 methods with dispersion span 0.30 eV, or 25% of r²SCAN+rVV10's value.", "zero_point_term_to_add_eV": {"r²SCAN+rVV10": -0.12}}, {"quantity": "reverse barrier", "definition": "The energy of saddle 1 less that of the path's end. It's the largest such rise on the way back from the path's end. In RPBE, another of the path's saddles or minima gives a larger value, which is the one given.", "eV": {"r²SCAN+rVV10": 1.02, "HSE06-D3(BJ)": 1.1, "rev-vdW-DF2": 1.01, "RPBE": 1.07, "ωB97M-V": 1.13}, "agreement": "The slab's 4 methods with dispersion span 0.12 eV, or 12% of r²SCAN+rVV10's value.", "zero_point_term_to_add_eV": {"r²SCAN+rVV10": -0.19}}, {"quantity": "reaction energy", "definition": "The energy of the products apart less that of the surface before the step. It's negative where the step releases energy. The surface after was relaxed from this path's end, and may not be in its lowest form.", "eV": {"r²SCAN+rVV10": 1.23, "HSE06-D3(BJ)": 1.16, "rev-vdW-DF2": 0.99, "RPBE": -0.32, "ωB97M-V": 1.37}, "agreement": "The slab's 4 methods with dispersion agree on the sign, and span 0.38 eV, or 31% of r²SCAN+rVV10's value. RPBE, without dispersion, has the opposite sign to r²SCAN+rVV10."}, {"quantity": "reaction energy to the lowest product found", "definition": "The same equation's energy, to the lowest product found, which DFT relaxed from a form that this or a like step had reached. This case's series take this value. In it O94 is bonded to Zr91, Zr100 and Zr98; Zr100 is bonded to O119, O113, O94, O79, O107, O109 and O89; O117 is bonded to Hf126, Zr91 and Zr103; Hf126 is bonded to O119, O117, N128, O118 and N137.", "eV": {"r²SCAN+rVV10": 0.69, "HSE06-D3(BJ)": 0.74, "rev-vdW-DF2": 0.47, "RPBE": -0.84, "ωB97M-V": 0.75}, "agreement": "The slab's 4 methods with dispersion agree on the sign, and span 0.28 eV, or 41% of r²SCAN+rVV10's value. RPBE, without dispersion, has the opposite sign to r²SCAN+rVV10."}, {"quantity": "reaction energy before anything leaves", "definition": "The energy of the path's end less that of the surface before the step.", "eV": {"r²SCAN+rVV10": 0.18, "HSE06-D3(BJ)": 0.17, "rev-vdW-DF2": 0.07, "RPBE": -0.18, "ωB97M-V": 0.26}, "agreement": "The slab's 4 methods with dispersion agree on the sign, and span 0.19 eV, or 106% of r²SCAN+rVV10's value. RPBE, without dispersion, has the opposite sign to r²SCAN+rVV10.", "zero_point_term_to_add_eV": {"r²SCAN+rVV10": 0.07}}, {"quantity": "desorption energy of what leaves", "definition": "The energy of the products apart less that of the path's end. It includes the surface's relaxation afterwards, and no barrier to it was searched for.", "eV": {"r²SCAN+rVV10": 1.05, "HSE06-D3(BJ)": 0.99, "rev-vdW-DF2": 0.92, "RPBE": -0.13, "ωB97M-V": 1.11}, "agreement": "The slab's 4 methods with dispersion agree on the sign, and span 0.19 eV, or 18% of r²SCAN+rVV10's value. RPBE, without dispersion, has the opposite sign to r²SCAN+rVV10."}], "rate_constants": {"about": "log₁₀ of rates in s⁻¹ over one saddle at one site, by harmonic transition-state theory. Each takes its method's energies, and r²SCAN+rVV10's quantum vibrations of the atoms that the zero-point terms cover, with those under 50 cm⁻¹ raised to that. The spread is that of the methods with dispersion. It isn't the whole error, since tunnelling, other paths, anharmonic motion and the other atoms' entropy are left out. None is given where a barrier is too low for the theory, or from a molecule that the method binds by under 3kT. They haven't been checked against measurements, and aren't rates of growth or etching.", "tables": [{"of": "From the surface before the step over saddle 1.", "rates": [{"celsius": 100, "log10_per_second": {"r²SCAN+rVV10": -1.9, "HSE06-D3(BJ)": -2.8, "rev-vdW-DF2": -0.3, "RPBE": 2.7, "ωB97M-V": -4.5}, "spread_in_decades": 4.2}, {"celsius": 200, "log10_per_second": {"r²SCAN+rVV10": 1.2, "HSE06-D3(BJ)": 0.6, "rev-vdW-DF2": 2.5, "RPBE": 4.8, "ωB97M-V": -0.8}, "spread_in_decades": 3.3}, {"celsius": 300, "log10_per_second": {"r²SCAN+rVV10": 3.3, "HSE06-D3(BJ)": 2.7, "rev-vdW-DF2": 4.3, "RPBE": 6.3, "ωB97M-V": 1.6}, "spread_in_decades": 2.7}, {"celsius": 400, "log10_per_second": {"r²SCAN+rVV10": 4.7, "HSE06-D3(BJ)": 4.2, "rev-vdW-DF2": 5.6, "RPBE": 7.2, "ωB97M-V": 3.3}, "spread_in_decades": 2.3}]}, {"of": "Backwards from the path's end over saddle 1. The molecule can desorb instead, so this doesn't rank gases by how readily they react.", "rates": [{"celsius": 100, "log10_per_second": {"r²SCAN+rVV10": 1.7, "HSE06-D3(BJ)": 0.7, "rev-vdW-DF2": 1.8, "RPBE": null, "ωB97M-V": 0.2}, "spread_in_decades": 1.6}, {"celsius": 200, "log10_per_second": {"r²SCAN+rVV10": 4.1, "HSE06-D3(BJ)": 3.4, "rev-vdW-DF2": 4.3, "RPBE": null, "ωB97M-V": 3.0}, "spread_in_decades": 1.3}, {"celsius": 300, "log10_per_second": {"r²SCAN+rVV10": 5.8, "HSE06-D3(BJ)": 5.1, "rev-vdW-DF2": 5.9, "RPBE": null, "ωB97M-V": 4.8}, "spread_in_decades": 1.1}, {"celsius": 400, "log10_per_second": {"r²SCAN+rVV10": 6.9, "HSE06-D3(BJ)": 6.4, "rev-vdW-DF2": 7.0, "RPBE": null, "ωB97M-V": 6.1}, "spread_in_decades": 0.9}]}]}, "states": {"about": "All of these are r²SCAN+rVV10's, unless a key names another method. An atom's number is its place in the cell, and a bonded neighbour is any atom within about 1.3 times the sum of the covalent radii, which at a saddle can be a mere contact. Energies count from the surface before the step, with any arriving gas far away. An imaginary wavenumber is from DFT's curvature along a direction that the optimiser's model gave, so its size is a lower limit. Stiff vibrations are the harmonic ones above 1300 cm⁻¹, of the atoms around the reacting bonds alone. A slab's gap and edges are those of the whole thin slab at its k-points, surface states and underside included, so they aren't the material's own. Where a molecule has no bound empty level, its LUMO is a state of its box. The dipole is the whole cell's, and is positive where its positive end is on top.", "in_order": [{"state": "the surface before the step", "is": "a minimum", "energy_eV": 0.0, "lengths_Å": {"H123–N137": 3.08, "Hf126–O117": 3.7, "O117–H123": 0.96, "Zr103–N137": 2.44, "Hf126–N137": 2.18}, "stiff_vibrations_per_cm": [3828], "bonded_neighbours_Å": {"Zr103": "O82 2.08, O111 2.12, O114 2.15, O107 2.20, O86 2.21, O117 2.24, N137 2.44", "O117": "H123 0.96, Zr91 2.17, Zr103 2.24", "H123": "O117 0.96", "Hf126": "O119 1.90, O107 2.18, N128 2.07, N146 2.16, N137 2.18, C147 2.87", "N137": "C138 1.47, C136 1.48, Hf126 2.18, Zr103 2.44"}, "bader_charges_e": {"Zr103": 2.67, "O117": -1.27, "H123": 0.57, "Hf126": 2.49, "N137": -1.26}, "gap_eV": {"r²SCAN+rVV10": 3.03, "HSE06-D3(BJ)": 4.03}, "band_edges_from_the_vacuum_eV": {"r²SCAN+rVV10": {"highest_filled": -4.92, "lowest_empty": -1.89}, "HSE06-D3(BJ)": {"highest_filled": -5.52, "lowest_empty": -1.49}}, "dipole_e_Å": 0.16}, {"state": "the path's start", "is": "a minimum", "energy_eV": 0.0, "lengths_Å": {"H123–N137": 3.08, "Hf126–O117": 3.7, "O117–H123": 0.96, "Zr103–N137": 2.44, "Hf126–N137": 2.18}}, {"state": "saddle 1", "is": "a saddle", "energy_eV": 1.2, "lengths_Å": {"H123–N137": 1.35, "Hf126–O117": 3.67, "O117–H123": 1.18, "Zr103–N137": 3.27, "Hf126–N137": 2.21}, "angles_deg": {"O117–H123–N137": 171, "Zr103–N137–H123": 45, "Hf126–N137–H123": 102, "H123–O117–Hf126": 37, "N137–Hf126–O117": 42}, "imaginary_wavenumber_per_cm": 875, "stiff_vibrations_per_cm": [1323, 1596], "bonded_neighbours_Å": {"Zr103": "O82 1.95, O111 2.10, O117 2.13, O86 2.18, O107 2.21, O114 2.22", "O117": "H123 1.18, Zr91 2.09, Zr103 2.13", "H123": "O117 1.18, N137 1.35", "Hf126": "O119 1.93, O107 2.20, N128 2.06, N146 2.12, N137 2.21", "N137": "H123 1.35, C138 1.46, C136 1.47, Hf126 2.21"}, "bader_charges_e": {"Zr103": 2.64, "O117": -1.3, "H123": 0.56, "Hf126": 2.5, "N137": -1.24}, "gap_eV": {"r²SCAN+rVV10": 3.2, "HSE06-D3(BJ)": 4.18}, "dipole_e_Å": 0.31}, {"state": "intermediate 1", "is": "a minimum", "energy_eV": 0.66, "lengths_Å": {"H123–N137": 1.04, "Hf126–O117": 3.79, "O117–H123": 3.55, "Zr103–N137": 3.25, "Hf126–N137": 2.35}}, {"state": "saddle 2", "is": "a saddle", "energy_eV": 1.07, "lengths_Å": {"H123–N137": 1.03, "Hf126–O117": 2.55, "O117–H123": 3.1, "Zr103–N137": 3.06, "Hf126–N137": 2.41}, "angles_deg": {"O117–H123–N137": 76, "Zr103–N137–H123": 49, "Hf126–N137–H123": 114, "H123–O117–Hf126": 63, "N137–Hf126–O117": 75}, "imaginary_wavenumber_per_cm": 68, "stiff_vibrations_per_cm": [1354, 1495, 3139], "bonded_neighbours_Å": {"Zr103": "O82 1.94, O117 2.03, O111 2.10, O86 2.19, O107 2.26, O114 2.26", "O117": "Zr103 2.03, Zr91 2.24, Hf126 2.55", "H123": "N137 1.03", "Hf126": "O119 1.91, O107 2.18, O117 2.55, N128 2.08, N146 2.18, N137 2.41", "N137": "H123 1.03, C138 1.48, C136 1.48, Hf126 2.41"}, "bader_charges_e": {"Zr103": 2.59, "O117": -1.31, "H123": 0.43, "Hf126": 2.51, "N137": -1.18}, "gap_eV": {"r²SCAN+rVV10": 2.85, "HSE06-D3(BJ)": 3.76}, "dipole_e_Å": 0.29}, {"state": "the path's end", "is": "a minimum", "energy_eV": 0.18, "lengths_Å": {"H123–N137": 1.02, "Hf126–O117": 2.0, "O117–H123": 3.03, "Zr103–N137": 3.78, "Hf126–N137": 2.47}, "stiff_vibrations_per_cm": [1412, 3451], "bonded_neighbours_Å": {"Zr103": "O117 1.96, O82 2.09, O111 2.11, O114 2.16, O86 2.17, O107 2.22", "O117": "Zr103 1.96, Hf126 2.00", "H123": "N137 1.02", "Hf126": "O119 1.97, O117 2.00, O107 2.35, N128 2.06, N146 2.24, N137 2.47", "N137": "H123 1.02, C138 1.47, C136 1.47, Hf126 2.47"}, "bader_charges_e": {"Zr103": 2.62, "O117": -1.26, "H123": 0.37, "Hf126": 2.55, "N137": -1.09}, "gap_eV": {"r²SCAN+rVV10": 2.61, "HSE06-D3(BJ)": 3.57}, "dipole_e_Å": -0.04, "other_bonds_since_the_reactants": "Zr91–O117 parted"}, {"state": "the surface after the step", "is": "a minimum", "lengths_Å": {"Hf126–O117": 1.97}, "bonded_neighbours_Å": {"Zr103": "O117 1.96, O82 2.09, O111 2.10, O114 2.15, O86 2.15, O107 2.27", "O117": "Zr103 1.96, Hf126 1.97", "Hf126": "O119 1.94, O117 1.97, O107 2.27, N128 2.05, N146 2.17"}, "bader_charges_e": {"Zr103": 2.63, "O117": -1.25, "Hf126": 2.52}, "gap_eV": {"r²SCAN+rVV10": 2.63, "HSE06-D3(BJ)": 3.61}, "band_edges_from_the_vacuum_eV": {"r²SCAN+rVV10": {"highest_filled": -4.99, "lowest_empty": -2.36}, "HSE06-D3(BJ)": {"highest_filled": -5.59, "lowest_empty": -1.99}}, "dipole_e_Å": -0.18, "other_bonds_since_the_reactants": "Zr91–O117 parted"}, {"state": "the leaving gas", "is": "a molecule of C₂H₇N", "lengths_Å": {"H123–N137": 1.01}, "stiff_vibrations_per_cm": [1477, 3517], "bonded_neighbours_Å": {"H123": "N137 1.01", "N137": "H123 1.01, C138 1.45, C136 1.45"}, "bader_charges_e": {"H123": 0.34, "N137": -1.03}, "homo_lumo_gap_eV": {"r²SCAN+rVV10": 5.15, "HSE06-D3(BJ)": 5.6}}]}, "structures": {"about": "Positions in Å of the reacting groups and the atoms that hold them, with the vacuum along +z. The slab is periodic in its plane, so two bonded atoms may be printed a cell apart. The minima and saddles are r²SCAN+rVV10's.", "the path's start": "O82 -0.21 2.79 13.21; O86 -3.05 3.59 13.55; Zr91 1.53 1.77 13.99; Zr103 -1.23 3.64 14.81; O107 -2.13 1.66 15.10; O111 0.20 5.21 14.85; O114 -2.33 5.47 15.07; O117 0.52 2.60 15.72; O119 -4.43 1.56 16.40; H123 1.08 3.21 16.22; Hf126 -2.70 1.56 17.20; N128 -3.10 1.41 19.22; C136 -2.96 4.42 17.58; N137 -1.83 3.56 17.17; C138 -0.71 3.86 18.07; H139 -3.85 4.25 16.96; H140 -2.70 5.48 17.48; H141 -3.24 4.22 18.62; H142 0.04 3.08 18.04; H143 -0.23 4.81 17.80; H144 -1.06 3.95 19.10; N146 -1.72 -0.35 16.97; C147 -0.38 -0.09 17.52", "saddle 1": "O82 -0.17 2.89 13.12; O86 -3.03 3.58 13.52; Zr91 1.52 1.82 14.10; Zr103 -1.16 3.64 14.62; O107 -2.10 1.72 15.20; O111 0.18 5.25 14.78; O114 -2.34 5.45 15.11; O117 0.42 2.67 15.67; O119 -4.33 1.77 16.49; H123 -0.16 2.68 16.71; Hf126 -2.62 1.44 17.32; N128 -3.39 1.24 19.22; C136 -1.53 4.16 17.80; N137 -0.95 2.81 17.79; C138 -0.01 2.70 18.90; H139 -2.37 4.26 17.10; H140 -0.79 4.92 17.52; H141 -1.92 4.41 18.79; H142 0.47 1.72 18.91; H143 0.79 3.45 18.80; H144 -0.50 2.86 19.86; N146 -1.82 -0.50 17.02; C147 -0.43 -0.44 17.50", "saddle 2": "O82 -0.08 2.98 13.07; O86 -3.05 3.66 13.49; Zr91 1.46 1.83 14.15; Zr103 -1.13 3.68 14.54; O107 -2.13 1.68 14.81; O111 0.21 5.28 14.82; O114 -2.33 5.51 15.12; O117 0.06 2.56 15.74; O119 -3.91 2.08 16.51; H123 -1.81 4.86 16.65; Hf126 -2.06 1.89 16.99; N128 -2.30 1.74 19.05; C136 -2.91 4.71 18.28; N137 -1.76 4.24 17.48; C138 -0.48 4.53 18.17; H139 -3.83 4.51 17.74; H140 -2.83 5.78 18.47; H141 -2.93 4.17 19.23; H142 0.34 4.18 17.55; H143 -0.38 5.60 18.35; H144 -0.47 4.01 19.13; N146 -1.62 -0.24 16.88; C147 -0.29 -0.36 17.48", "the path's end": "O82 -0.13 2.73 13.26; O86 -3.11 3.64 13.51; Zr91 1.62 1.71 13.89; Zr103 -1.31 3.67 14.71; O107 -2.22 1.65 14.85; O111 0.18 5.16 14.75; O114 -2.40 5.49 15.14; O117 -1.12 3.15 16.59; O119 -4.32 1.53 16.36; H123 -3.83 4.51 16.73; Hf126 -2.55 1.88 17.17; N128 -2.57 1.68 19.22; C136 -5.04 3.85 18.19; N137 -3.70 4.02 17.61; C138 -2.89 4.92 18.45; H139 -5.63 3.22 17.53; H140 -5.55 4.82 18.31; H141 -4.95 3.36 19.15; H142 -1.92 5.07 17.97; H143 -3.38 5.89 18.59; H144 -2.74 4.46 19.42; N146 -1.67 -0.17 16.93; C147 -0.32 -0.06 17.49"}, "notes_on_the_results": {"doubts": ["The step draws O119 and O117, which are to hold Hf126, from 5.1 to 3.4 Å apart. Its energies include any strain of that, and may be far lower at a closer pair."]}, "run_times": ["search for the lowest product with the learned potential PET-MAD and D3(BJ), 2 runs (153 to 163 atoms): 685 to 811 s each on 16 vCPUs (AMD EPYC, Intel Xeon).", "first guesses at the step's saddles with the learned potential PET-MAD and D3(BJ), 2 runs (153 to 163 atoms): 799 to 1,106 s each on 16 vCPUs (AMD EPYC).", "relaxations with a learned potential, and not DFT, 2 runs (143 to 153 atoms): 21 to 64 s each on one shared H100.", "checks of the proposed structures with the learned potential PET-MAD and D3(BJ), 3 runs (153 to 163 atoms): 61 to 239 s each on 8 vCPUs (AMD EPYC, Intel Xeon).", "r²SCAN+rVV10 relaxation in our DFT code, with the learned potential PET-MAD choosing the steps, 10 runs (126 to 153 atoms): 38 to 184 s each on 16 vCPUs (AMD EPYC, AMD EPYC 9755, Intel Xeon).", "r²SCAN+rVV10 single point in our DFT code, with a search for lower electronic states, 17 runs (126 to 153 atoms): 76 to 680 s each on 16 vCPUs (AMD EPYC, AMD EPYC 9755, Intel Xeon, Intel Xeon 6975P-C).", "r²SCAN+rVV10 relaxation of a molecule in our DFT code, with the learned potential PET-MAD choosing the steps (37 atoms): 97 s on 16 vCPUs (AMD EPYC).", "r²SCAN+rVV10 single point of a molecule in our DFT code, with a search for lower electronic states (37 atoms): 53 s on 16 vCPUs (AMD EPYC).", "relaxations with the learned potential PET-MAD and D3(BJ), 2 runs (143 to 153 atoms): 114 to 303 s each on 16 vCPUs (AMD EPYC).", "search for the step's paths with the learned potential PET-MAD and D3(BJ) (153 atoms): 7,162 s on 16 vCPUs (AMD EPYC).", "searches for saddles and their ends with a learned potential, and not DFT, 3 runs (153 atoms): 41 to 295 s each on one shared H100.", "turning groups about their bonds, with no energies: 3 s on 4 vCPUs (AMD EPYC).", "r²SCAN+rVV10 search for saddles and their ends in our DFT code, with the learned potential PET-MAD choosing the steps (153 atoms): 3,344 s on 16 vCPUs (Intel Xeon).", "r²SCAN+rVV10 relaxation of a molecule in our DFT code, with the learned potential PET-MAD choosing the steps, 2 runs (10 atoms): 26 to 37 s each on 8 vCPUs (AMD EPYC, Intel Xeon).", "r²SCAN+rVV10 single point of a molecule in our DFT code, with a search for lower electronic states, 2 runs (10 atoms): 25 to 48 s each on 8 vCPUs (AMD EPYC, Intel Xeon).", "rev-vdW-DF2 single point in our DFT code, with a search for lower electronic states, 2 runs (143 to 153 atoms): 70 to 110 s each on 16 vCPUs (AMD EPYC, AMD EPYC 9755).", "RPBE single point in our DFT code, with a search for lower electronic states, 2 runs (143 to 153 atoms): 75 to 184 s each on 16 vCPUs (Intel Xeon, Intel Xeon 6975P-C).", "HSE06-D3(BJ) single point in our DFT code, with a search for lower electronic states, 2 runs (143 to 153 atoms): 20 s each on one H100.", "ωB97M-V single point in our DFT code, with a search for lower electronic states, 2 runs (143 to 153 atoms): 43 s each on one H100.", "rev-vdW-DF2 single point of a molecule in our DFT code, with a search for lower electronic states (10 atoms): 20 s on 8 vCPUs (AMD EPYC).", "RPBE single point of a molecule in our DFT code, with a search for lower electronic states (10 atoms): 13 s on 8 vCPUs (AMD EPYC).", "HSE06-D3(BJ) single point of a molecule in our DFT code, with a search for lower electronic states (10 atoms): 24 s on 8 vCPUs (AMD EPYC).", "ωB97M-V single point of a molecule in our DFT code, with a search for lower electronic states (10 atoms): 57 s on 8 vCPUs (AMD EPYC).", "rev-vdW-DF2 single points on 4 structures in our DFT code, with a search for lower electronic states (153 atoms): 510 s on 16 vCPUs (Intel Xeon).", "RPBE single points on 4 structures in our DFT code, with a search for lower electronic states (153 atoms): 553 s on 16 vCPUs (Intel Xeon).", "HSE06-D3(BJ) single points on 4 structures in our DFT code, with a search for lower electronic states (153 atoms): 78 s on one H100.", "ωB97M-V single points on 4 structures in our DFT code, with a search for lower electronic states (153 atoms): 167 s on one H100.", "r²SCAN+rVV10 force constants by finite differences in our DFT code, 5 runs (143 to 153 atoms): 685 to 2,230 s each on 16 vCPUs (AMD EPYC, Intel Xeon).", "r²SCAN+rVV10 force constants by finite differences in our DFT code (10 atoms): 73 s on 8 vCPUs (AMD EPYC)."]}